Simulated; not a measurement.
{"formula": "NaMgAlCl6", "space_group": "P-31c", "property": "refractive index and optical absorption", "method": {"name": "r²SCAN by independent particles, moved to HSE06's gap, without excitons, local fields, phonons or spin–orbit coupling", "program": "dft", "known_error": "In our tests on 54 crystals with direct gaps over 1.2 eV, it missed the refractive index measured below the gap by 3% on average, while Abbe numbers were about a quarter too high, and absorption near the edge was often only half the measured."}, "notes": ["The onsets rest on HSE06's gap, which is too narrow in such halides, and leave out excitons, which lower a real edge and so take back part of that error. In our tests on five, that gap lay from 1.5 eV under the measured edge of absorption to 0.3 above it.", "The remaining notes are on the crystal's structure and ground state.", "The gap of a halide in r²SCAN is typically 25 to 35% too narrow, by our tests."], "structure": {"cell": {"a": 6.25, "c": 12.166}, "sites": [["Na", "2b", 0, 0, 0], ["Mg", "2c", "1/3", "2/3", 0.25], ["Al", "2d", "2/3", "1/3", 0.25], ["Cl", "12i", 0.0192, 0.3716, 0.639]], "relaxed_in": "r²SCAN", "starting_structure": "a calculated one from the Alexandria database"}, "values": {"refractive_index_at_long_wavelengths": 1.69, "electronic_permittivity": 2.87, "refractive_index_at_589_nm": 1.72, "refractive_index_at_589_nm_by_polarisation": {"across c": 1.72, "along c": 1.7}, "birefringence_at_long_wavelengths": 0.014, "birefringence_at_589_nm": 0.015, "abbe_number": 50, "onset_of_direct_absorption_at_1_per_μm_eV": 6.6, "onset_above_band_gap_eV": 0.15, "onset_of_direct_absorption_at_10_per_μm_eV": 6.99, "direct_absorption_at_589_nm_per_μm": 0, "efficiency_of_an_ideal_solar_cell_0.5_μm_thick_by_direct_absorption_percent": 0.0}, "ground_state": {"method": "r²SCAN", "program": "dft", "energy_above_hull_meV_per_atom": 25, "magnetic_order": "none"}, "notes_on_the_results": {"notes": ["Every transition is moved up by 0.63 eV, which makes the least direct gap 6.55 eV, as in HSE06. The band gap in HSE06 is 6.45 eV, and without phonons nothing is absorbed between the two.", "The transition across r²SCAN's least direct gap, at Γ, is allowed: its Kane energy 2|p|²/m is 2.12 eV, as a mean over polarisations (0.13 across c and 6.1 along c). That is summed over the 3 transitions within about 0.03 eV of the lowest. Another strong transition lies only 0.08 eV higher, and isn't counted.", "The polarisations' onsets lie close together: their spread, from where one reaches 1 per μm to where all do, is 0.07 eV.", "Up to 14 eV, the mean ε₂, smoothed by 0.1 eV, has peaks of 0.95 at 7.7 eV, 6.7 at 10.0 eV and 5.6 at 11.4 eV."]}, "run_times": {"this_property": ["HSE06 single point with band energies (18 atoms, 18 k-points, bands at 3 k-points): 32 s on 16 vCPUs (Intel Xeon).", "r²SCAN single point with independent-particle optics (18 atoms, 48 k-points, 147 bands, k·p interpolation between the k-points): 68 s on 4 vCPUs (Intel Xeon).", "r²SCAN single point with independent-particle optics (18 atoms, 48 k-points, 1 k-point for the optics, 49 empty bands): 23 s on 4 vCPUs (Intel Xeon).", "Together these used 15 vCPU-minutes."]}}